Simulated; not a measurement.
{"formula": "Cs5ScO4", "space_group": "Pmmn", "property": "band gap", "method": {"name": "HSE06, without phonons or spin–orbit coupling, but for the values that name the coupling", "program": "dft", "known_error": "In our tests on 150 semiconductors to which it gave 1 to 4 eV, HSE06 missed the measured gap by 0.3 eV on average, and was up to about 1 eV too narrow in ionic ones."}, "notes": ["Coordinates of k are in the reciprocal axes of the conventional cell."], "structure": {"origin_choice": 2, "cell": {"a": 8.054, "b": 9.605, "c": 6.888}, "sites": [["Cs", "2a", 0.25, 0.25, 0.1441], ["Cs", "8g", 0.0114, 0.5627, 0.2604], ["Sc", "2b", 0.25, 0.75, 0.7856], ["O", "4e", 0.25, 0.5746, 0.9472], ["O", "4f", 0.5388, 0.25, 0.37]], "relaxed_in": "r²SCAN+rVV10", "starting_structure": "a calculated one from the Alexandria database"}, "values": {"band_gap_eV": 2.94, "gap_type": "indirect", "valence_top_at": "zone-boundary point k = (0, 0, 0.5)", "conduction_bottom_at": "Γ", "least_direct_gap_eV": 3.02, "least_direct_gap_at": "Γ", "band_gap_with_spin_orbit_eV": 2.94}, "ground_state": {"method": "r²SCAN+rVV10", "program": "dft", "energy_above_hull_meV_per_atom": 57, "band_gap_eV": 1.99, "magnetic_order": "none"}, "notes_on_the_results": {"notes": ["Spin–orbit coupling doesn't change the gap in r²SCAN on this structure, and so is taken not to change HSE06's.", "The remaining notes are on the crystal's structure and ground state.", "Another structure of this formula, one built by analogy with a form of Cs₅FeO₄, in space group P2_1/c, lies 51 meV per atom below the crystal."]}, "run_times": {"this_property": ["HSE06 single point with band energies (20 atoms, 24 k-points, bands at 4 k-points): 26 s on 32 vCPUs (Intel Xeon).", "r²SCAN single point, 2 runs (20 atoms): 17 s (24 k-points) and 35 s (72 k-points) on 4 vCPUs (Intel Xeon).", "r²SCAN single point with band energies, 2 runs (20 atoms, 24 k-points): 10 s (bands at 20 k-points) and 15 s (bands at 60 k-points) on 16 vCPUs (Intel Xeon).", "r²SCAN+SOC single point with band energies (20 atoms, 24 k-points, with a search for the band edges over many further k-points): 22 s on 16 vCPUs (Intel Xeon).", "Together these used 30 vCPU-minutes.", "Of these, the runs added for a study of the band edges with spin–orbit coupling (methods run: r²SCAN, r²SCAN+SOC) used 16 vCPU-minutes.", "A calculation may also rest on runs that weren't added for it."]}}